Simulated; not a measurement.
{"formula": "CsLiNbCl6", "space_group": "P-31c", "property": "magnetic ground state among collinear orders", "method": {"name": "r²SCAN+rVV10", "program": "dft", "known_error": "On insulators without a U in our tests, it told rightly whether a magnet has a net moment or is an antiferromagnet in 124 of 135, missed measured ordered moments by 0.4 μB on average, and gave an order to 9 of 22 that really have none. Its competing phases and elements may have used any of our builds. Put on one zero, their energies agreed within 0.13 meV per atom in nine of ten, but about one magnetic run in fifty ended in another state."}, "notes": ["The moments are spins alone, and a site's is that within a sphere whose radius is about 0.4 of its atom's shortest bond. That holds only a third to three quarters of a 4d or 5d ion's spin.", "Without a U, the gap in r²SCAN+rVV10 of a compound with moments on an open d shell can be several times too narrow."], "caution": "Some of these results are doubtful; see the notes after them.", "structure": {"cell": {"a": 6.463, "c": 15.332}, "sites": [["Cs", "2b", 0, 0, 0], ["Li", "2c", "1/3", "2/3", 0.25], ["Nb", "2d", "2/3", "1/3", 0.25], ["Cl", "12i", 0.0116, 0.3771, 0.659]], "relaxed_in": "r²SCAN+rVV10", "starting_structure": "a calculated one from the Alexandria database"}, "values": {"magnetic_order": "ferromagnetic", "kind_of_order_is_decided_in_this_method": false, "net_moment_μB_per_formula_unit": 1.0, "magnetisation_T": 0.042, "site_moments_μB": {"Nb": 0.65}, "list_of_orders": [{"order": "parallel spins", "energy_meV_per_magnetic_atom": 0}, {"order": "spins opposed in none of the Nb–Nb pairs at 6.46 Å and half at 8.53 Å", "energy_meV_per_magnetic_atom": 0.1}, {"order": "spins opposed in none of the Nb–Nb pairs at 6.46 Å and all at 8.53 Å", "energy_meV_per_magnetic_atom": 0.1}, {"order": "spins opposed in 2/3 of the Nb–Nb pairs at 6.46 Å and 2/3 at 8.53 Å", "energy_meV_per_magnetic_atom": 1.2}]}, "ground_state": {"method": "r²SCAN+rVV10", "program": "dft", "energy_above_hull_meV_per_atom": 68}, "notes_on_the_results": {"notes": ["By their coarse meshes of k-points, the list's energies can be several meV off.", "The magnetic order is undecided, since the lowest states are too close to rank with confidence. One of them has opposed spins and no net moment, and the values are for another.", "This is the lowest state found from seven collinear starts. The list's distances and energies, per Nb, are from rougher runs with fewer k-points, on the structure relaxed from parallel spins. The list leaves out further states, from +1.2 up."]}}